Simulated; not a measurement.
{"formula": "TiWMn2", "space_group": "P4/mmm", "property": "Bader charges", "method": {"name": "r²SCAN, with Bader's analysis of the density", "program": "our DFT code", "known_error": "In our tests on over 100 crystals, our DFT code's and VASP's mean charges of an element differed by 0.01 e in the median, and by about 0.3 e at most, in perchlorates, where our DFT code's match a calculation with all the electrons."}, "notes": ["A Bader charge is not an oxidation state: in a salt it's usually smaller, and in an alloy it also counts how the atoms share the space.", "Our own script averages the atoms' charges, and gives any maximum of the density on a bond between two like atoms of a non-metal or metalloid to those atoms.", "Electrons between the atoms, as in an electride, count as an atom's unless the density has a maximum there.", "The values leave out spin–orbit coupling."], "caution": "The crystal's structure or ground state is in some doubt; see the notes after the results.", "structure": {"cell": {"a": 2.968, "c": 5.94}, "sites": [["Ti", "1a", 0, 0, 0], ["W", "1b", 0, 0, 0.5], ["Mn", "2h", 0.5, 0.5, 0.2545]], "relaxed_in": "r²SCAN", "starting_structure": "a calculated one from the Open Quantum Materials Database"}, "values": {"mean_charges_e": {"Ti": 1.26, "W": 0.02, "Mn": -0.64}, "mean_basin_volumes_Å3": {"Ti": 9.6, "W": 15.7, "Mn": 13.5}}, "ground_state": {"method": "r²SCAN", "program": "our DFT code", "energy_above_hull_meV_per_atom": 53, "magnetic_order": "none"}, "notes_on_the_results": {"notes": ["The remaining notes are on the crystal's structure and ground state.", "Another structure of this formula, one from the Materials Project in space group Fm-3m, lies 27 meV per atom below the crystal."]}, "run_times": {"this_property": ["Our DFT code, r²SCAN single point with Bader charges (4 atoms, 3,872 k-points): 20 s on 4 vCPUs (AMD EPYC)."]}}